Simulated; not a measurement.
{"series": "on α-cristobalite SiO₂(101) with 4.9 single silanols per nm²: a precursor of Si binds at O–H and loses Cl as HCl, helped by one pyridine from the gas, which leaves bound to the hydrogen halide", "what_changes": "the rest of the precursor", "about": "These values are gathered from the members' own records, and the series may have further members that aren't given here. A pair of members is compared in the methods that have both. The methods disagree on it if two put it in opposite orders, each by more than any stated margin, and it's otherwise too close to tell if one is within that margin. Signs are counted likewise. A percentage is null where the mean size is within the margin. Agreement between methods doesn't show that they're right.", "quantities": [{"quantity": "the barrier from the lowest earlier minimum on the surface to the saddle, in eV", "methods_and_checks": ["Plane-wave PAW DFT on slabs in VASP 6.6.1, with no zero-point terms. A learned potential proposed the structures, r²SCAN+rVV10 converged them, and any other method is a single point on those. This sort of step missed our check against measurements. Against 4 measured apparent activation energies, of silanes with silica's OH and of water with Al–CH₃, with zero-point terms added, r²SCAN+rVV10 was off by 0.27 eV on average (31% of their mean size), and too low in 2. On the same structures the error was 0.26 eV (30%) in HSE06-D3(BJ), 0.28 eV (33%) in rev-vdW-DF2, 0.48 eV (56%) in RPBE. Of 5 differences over 0.3 eV between those cases, r²SCAN+rVV10 had the right sign in 3, and was off by 0.45 eV (55%) on average. One reference was measured in supercritical CO₂, and one is our slope through two measured rates. No barrier of a metal precursor, or on a nitride, was checked. As a rough test of energies, one molecule's ligand exchanges in r²SCAN+rVV10 released this share of a whole cycle's measured heat, which includes the film's condensation: 72% for Al₂O₃. These checks, and any counts of repeated searches, are from calculations in our DFT code, another code. On our DFT code's structures for 81 cases, VASP's barriers and energies differed from that code's by a mean 0.016 eV in r²SCAN+rVV10 (1.4% of their mean size), by 0.009 eV or less in HSE06-D3(BJ) and RPBE (under 1%), and by 0.031 eV in rev-vdW-DF2 (3%). In the 38 quickest of 64 cases that were repeated whole, r²SCAN+rVV10's values differed by a median 0.013 eV (1%). But three of those searches ended with another path or site, and had values up to fourfold, or 1.5 eV, apart. RPBE has no dispersion term, so can put a state that dispersion binds, as it does a large adsorbed molecule, far too high. The methods' agreement is therefore also counted without it. A value “on a cluster” is a hybrid's on the slab, corrected to the named method on a cluster that is cut from it, and so isn't independent of that hybrid's."], "members": [{"member": "SiCl₄", "r²SCAN+rVV10": 0.66, "HSE06-D3(BJ)": 0.68, "rev-vdW-DF2": 0.64, "RPBE": 0.86, "ωB97M-V on a cluster": 0.64}, {"member": "SiMeCl₃", "r²SCAN+rVV10": 0.63, "HSE06-D3(BJ)": 0.63, "rev-vdW-DF2": 0.6, "RPBE": 0.87, "ωB97M-V on a cluster": 0.56}, {"member": "Si₂Cl₆", "note": "Only a part of the step has a saddle."}], "agreement": {"margin": 0.03, "all methods but RPBE and ωB97M-V on a cluster": {"on_each_member's_sign": {"agree": 2, "disagree": 0}, "on_each_pair's_order": {"agree": 0, "disagree": 0, "too_close_to_tell": 1}}, "all methods": {"on_each_member's_sign": {"agree": 2, "disagree": 0}, "on_each_pair's_order": {"agree": 0, "disagree": 0, "too_close_to_tell": 1}}, "HSE06-D3(BJ) against r²SCAN+rVV10": {"on_each_member's_sign": {"agree": 2, "disagree": 0}, "on_each_pair's_order": {"agree": 0, "disagree": 0, "too_close_to_tell": 1}, "mean_difference": 0.01, "mean_absolute_difference_as_percent_of_the_mean_size": 1.6, "mean_absolute_difference_in_changes_between_members_as_percent_of_their_mean_size": 66.7}, "rev-vdW-DF2 against r²SCAN+rVV10": {"on_each_member's_sign": {"agree": 2, "disagree": 0}, "on_each_pair's_order": {"agree": 0, "disagree": 0, "too_close_to_tell": 1}, "mean_difference": -0.025, "mean_absolute_difference_as_percent_of_the_mean_size": 3.9, "mean_absolute_difference_in_changes_between_members_as_percent_of_their_mean_size": 33.3}, "RPBE against r²SCAN+rVV10": {"on_each_member's_sign": {"agree": 2, "disagree": 0}, "on_each_pair's_order": {"agree": 0, "disagree": 0, "too_close_to_tell": 1}, "mean_difference": 0.22, "mean_absolute_difference_as_percent_of_the_mean_size": 34.1, "mean_absolute_difference_in_changes_between_members_as_percent_of_their_mean_size": 133.3}, "ωB97M-V on a cluster against r²SCAN+rVV10": {"on_each_member's_sign": {"agree": 2, "disagree": 0}, "on_each_pair's_order": {"agree": 0, "disagree": 0, "too_close_to_tell": 1}, "mean_difference": -0.045, "mean_absolute_difference_as_percent_of_the_mean_size": 7.0, "mean_absolute_difference_in_changes_between_members_as_percent_of_their_mean_size": 166.7}}}, {"quantity": "the largest rise on the whole way from the reactants to the products, any desorption included, in eV", "methods_and_checks": ["Plane-wave PAW DFT on slabs in VASP 6.6.1, with no zero-point terms. A learned potential proposed the structures, r²SCAN+rVV10 converged them, and any other method is a single point on those. This sort of step missed our check against measurements. Against 4 measured apparent activation energies, of silanes with silica's OH and of water with Al–CH₃, with zero-point terms added, r²SCAN+rVV10 was off by 0.27 eV on average (31% of their mean size), and too low in 2. On the same structures the error was 0.26 eV (30%) in HSE06-D3(BJ), 0.28 eV (33%) in rev-vdW-DF2, 0.48 eV (56%) in RPBE. Of 5 differences over 0.3 eV between those cases, r²SCAN+rVV10 had the right sign in 3, and was off by 0.45 eV (55%) on average. One reference was measured in supercritical CO₂, and one is our slope through two measured rates. No barrier of a metal precursor, or on a nitride, was checked. As a rough test of energies, one molecule's ligand exchanges in r²SCAN+rVV10 released this share of a whole cycle's measured heat, which includes the film's condensation: 72% for Al₂O₃. These checks, and any counts of repeated searches, are from calculations in our DFT code, another code. On our DFT code's structures for 81 cases, VASP's barriers and energies differed from that code's by a mean 0.016 eV in r²SCAN+rVV10 (1.4% of their mean size), by 0.009 eV or less in HSE06-D3(BJ) and RPBE (under 1%), and by 0.031 eV in rev-vdW-DF2 (3%). In the 38 quickest of 64 cases that were repeated whole, r²SCAN+rVV10's values differed by a median 0.013 eV (1%). But three of those searches ended with another path or site, and had values up to fourfold, or 1.5 eV, apart. RPBE has no dispersion term, so can put a state that dispersion binds, as it does a large adsorbed molecule, far too high. The methods' agreement is therefore also counted without it. A value “on a cluster” is a hybrid's on the slab, corrected to the named method on a cluster that is cut from it, and so isn't independent of that hybrid's."], "members": [{"member": "SiCl₄", "r²SCAN+rVV10": 1.27, "HSE06-D3(BJ)": 1.31, "rev-vdW-DF2": 1.17, "RPBE": 0.91, "ωB97M-V on a cluster": 1.39}, {"member": "SiMeCl₃", "r²SCAN+rVV10": 1.44, "HSE06-D3(BJ)": 1.45, "rev-vdW-DF2": 1.33, "RPBE": 0.88, "ωB97M-V on a cluster": 1.54}, {"member": "Si₂Cl₆", "note": "Its own record lists a doubt.", "r²SCAN+rVV10": 1.32, "HSE06-D3(BJ)": 1.33, "rev-vdW-DF2": 1.22, "RPBE": 1.05, "ωB97M-V on a cluster": 1.42}], "agreement": {"margin": 0.03, "all methods but RPBE and ωB97M-V on a cluster": {"on_each_member's_sign": {"agree": 3, "disagree": 0}, "on_each_pair's_order": {"agree": 2, "disagree": 0, "too_close_to_tell": 1}}, "all methods": {"on_each_member's_sign": {"agree": 3, "disagree": 0}, "on_each_pair's_order": {"agree": 0, "disagree": 1, "too_close_to_tell": 2}}, "HSE06-D3(BJ) against r²SCAN+rVV10": {"on_each_member's_sign": {"agree": 3, "disagree": 0}, "on_each_pair's_order": {"agree": 2, "disagree": 0, "too_close_to_tell": 1}, "mean_difference": 0.02, "mean_absolute_difference_as_percent_of_the_mean_size": 1.5, "mean_absolute_difference_in_changes_between_members_as_percent_of_their_mean_size": 17.6}, "rev-vdW-DF2 against r²SCAN+rVV10": {"on_each_member's_sign": {"agree": 3, "disagree": 0}, "on_each_pair's_order": {"agree": 3, "disagree": 0}, "mean_difference": -0.103, "mean_absolute_difference_as_percent_of_the_mean_size": 7.7, "mean_absolute_difference_in_changes_between_members_as_percent_of_their_mean_size": 5.9}, "RPBE against r²SCAN+rVV10": {"on_each_member's_sign": {"agree": 3, "disagree": 0}, "on_each_pair's_order": {"agree": 1, "disagree": 1, "too_close_to_tell": 1}, "mean_difference": -0.397, "mean_absolute_difference_as_percent_of_the_mean_size": 29.5, "mean_absolute_difference_in_changes_between_members_as_percent_of_their_mean_size": 170.6}, "ωB97M-V on a cluster against r²SCAN+rVV10": {"on_each_member's_sign": {"agree": 3, "disagree": 0}, "on_each_pair's_order": {"agree": 2, "disagree": 0, "too_close_to_tell": 1}, "mean_difference": 0.107, "mean_absolute_difference_as_percent_of_the_mean_size": 7.9, "mean_absolute_difference_in_changes_between_members_as_percent_of_their_mean_size": 11.8}}}, {"quantity": "the saddle's energy from the gas, in eV", "methods_and_checks": ["Plane-wave PAW DFT on slabs in VASP 6.6.1, with no zero-point terms. A learned potential proposed the structures, r²SCAN+rVV10 converged them, and any other method is a single point on those. This sort of step missed our check against measurements. Against 4 measured apparent activation energies, of silanes with silica's OH and of water with Al–CH₃, with zero-point terms added, r²SCAN+rVV10 was off by 0.27 eV on average (31% of their mean size), and too low in 2. On the same structures the error was 0.26 eV (30%) in HSE06-D3(BJ), 0.28 eV (33%) in rev-vdW-DF2, 0.48 eV (56%) in RPBE. Of 5 differences over 0.3 eV between those cases, r²SCAN+rVV10 had the right sign in 3, and was off by 0.45 eV (55%) on average. One reference was measured in supercritical CO₂, and one is our slope through two measured rates. No barrier of a metal precursor, or on a nitride, was checked. As a rough test of energies, one molecule's ligand exchanges in r²SCAN+rVV10 released this share of a whole cycle's measured heat, which includes the film's condensation: 72% for Al₂O₃. These checks, and any counts of repeated searches, are from calculations in our DFT code, another code. On our DFT code's structures for 81 cases, VASP's barriers and energies differed from that code's by a mean 0.016 eV in r²SCAN+rVV10 (1.4% of their mean size), by 0.009 eV or less in HSE06-D3(BJ) and RPBE (under 1%), and by 0.031 eV in rev-vdW-DF2 (3%). In the 38 quickest of 64 cases that were repeated whole, r²SCAN+rVV10's values differed by a median 0.013 eV (1%). But three of those searches ended with another path or site, and had values up to fourfold, or 1.5 eV, apart. RPBE has no dispersion term, so can put a state that dispersion binds, as it does a large adsorbed molecule, far too high. The methods' agreement is therefore also counted without it. A value “on a cluster” is a hybrid's on the slab, corrected to the named method on a cluster that is cut from it, and so isn't independent of that hybrid's."], "members": [{"member": "SiCl₄", "r²SCAN+rVV10": -0.71, "HSE06-D3(BJ)": -0.8, "rev-vdW-DF2": -0.68, "RPBE": 0.91, "ωB97M-V on a cluster": -0.74}, {"member": "SiMeCl₃", "r²SCAN+rVV10": -0.78, "HSE06-D3(BJ)": -0.87, "rev-vdW-DF2": -0.76, "RPBE": 0.88, "ωB97M-V on a cluster": -0.83}, {"member": "Si₂Cl₆", "note": "Only a part of the step has a saddle."}], "agreement": {"margin": 0.03, "all methods but RPBE and ωB97M-V on a cluster": {"on_each_member's_sign": {"agree": 2, "disagree": 0}, "on_each_pair's_order": {"agree": 1, "disagree": 0}}, "all methods": {"on_each_member's_sign": {"agree": 0, "disagree": 2}, "on_each_pair's_order": {"agree": 0, "disagree": 0, "too_close_to_tell": 1}}, "HSE06-D3(BJ) against r²SCAN+rVV10": {"on_each_member's_sign": {"agree": 2, "disagree": 0}, "on_each_pair's_order": {"agree": 1, "disagree": 0}, "mean_difference": -0.09, "mean_absolute_difference_as_percent_of_the_mean_size": 12.1, "mean_absolute_difference_in_changes_between_members_as_percent_of_their_mean_size": 0.0}, "rev-vdW-DF2 against r²SCAN+rVV10": {"on_each_member's_sign": {"agree": 2, "disagree": 0}, "on_each_pair's_order": {"agree": 1, "disagree": 0}, "mean_difference": 0.025, "mean_absolute_difference_as_percent_of_the_mean_size": 3.4, "mean_absolute_difference_in_changes_between_members_as_percent_of_their_mean_size": 14.3}, "RPBE against r²SCAN+rVV10": {"on_each_member's_sign": {"agree": 0, "disagree": 2}, "on_each_pair's_order": {"agree": 0, "disagree": 0, "too_close_to_tell": 1}, "mean_difference": 1.64, "mean_absolute_difference_as_percent_of_the_mean_size": 220.1, "mean_absolute_difference_in_changes_between_members_as_percent_of_their_mean_size": 57.1}, "ωB97M-V on a cluster against r²SCAN+rVV10": {"on_each_member's_sign": {"agree": 2, "disagree": 0}, "on_each_pair's_order": {"agree": 1, "disagree": 0}, "mean_difference": -0.04, "mean_absolute_difference_as_percent_of_the_mean_size": 5.4, "mean_absolute_difference_in_changes_between_members_as_percent_of_their_mean_size": 28.6}}}, {"quantity": "the adsorption energy, in eV", "methods_and_checks": ["Plane-wave PAW DFT on slabs in VASP 6.6.1, with no zero-point terms. A learned potential proposed the structures, r²SCAN+rVV10 converged them, and any other method is a single point on those. This sort of step missed our check against measurements. Against 4 measured apparent activation energies, of silanes with silica's OH and of water with Al–CH₃, with zero-point terms added, r²SCAN+rVV10 was off by 0.27 eV on average (31% of their mean size), and too low in 2. On the same structures the error was 0.26 eV (30%) in HSE06-D3(BJ), 0.28 eV (33%) in rev-vdW-DF2, 0.48 eV (56%) in RPBE. Of 5 differences over 0.3 eV between those cases, r²SCAN+rVV10 had the right sign in 3, and was off by 0.45 eV (55%) on average. One reference was measured in supercritical CO₂, and one is our slope through two measured rates. No barrier of a metal precursor, or on a nitride, was checked. As a rough test of energies, one molecule's ligand exchanges in r²SCAN+rVV10 released this share of a whole cycle's measured heat, which includes the film's condensation: 72% for Al₂O₃. These checks, and any counts of repeated searches, are from calculations in our DFT code, another code. On our DFT code's structures for 81 cases, VASP's barriers and energies differed from that code's by a mean 0.016 eV in r²SCAN+rVV10 (1.4% of their mean size), by 0.009 eV or less in HSE06-D3(BJ) and RPBE (under 1%), and by 0.031 eV in rev-vdW-DF2 (3%). In the 38 quickest of 64 cases that were repeated whole, r²SCAN+rVV10's values differed by a median 0.013 eV (1%). But three of those searches ended with another path or site, and had values up to fourfold, or 1.5 eV, apart. RPBE has no dispersion term, so can put a state that dispersion binds, as it does a large adsorbed molecule, far too high. The methods' agreement is therefore also counted without it. A value “on a cluster” is a hybrid's on the slab, corrected to the named method on a cluster that is cut from it, and so isn't independent of that hybrid's."], "members": [{"member": "SiCl₄", "r²SCAN+rVV10": -1.38, "HSE06-D3(BJ)": -1.47, "rev-vdW-DF2": -1.31, "RPBE": 0.04, "ωB97M-V on a cluster": -1.37}, {"member": "SiMeCl₃", "r²SCAN+rVV10": -1.42, "HSE06-D3(BJ)": -1.5, "rev-vdW-DF2": -1.36, "RPBE": 0.01, "ωB97M-V on a cluster": -1.39}, {"member": "Si₂Cl₆", "note": "Its own record lists a doubt.", "r²SCAN+rVV10": -1.65, "HSE06-D3(BJ)": -1.75, "rev-vdW-DF2": -1.55, "RPBE": 0.34, "ωB97M-V on a cluster": -1.65}], "agreement": {"margin": 0.03, "all methods but RPBE and ωB97M-V on a cluster": {"on_each_member's_sign": {"agree": 3, "disagree": 0}, "on_each_pair's_order": {"agree": 2, "disagree": 0, "too_close_to_tell": 1}}, "all methods": {"on_each_member's_sign": {"agree": 0, "disagree": 2, "too_close_to_tell": 1}, "on_each_pair's_order": {"agree": 0, "disagree": 2, "too_close_to_tell": 1}}, "HSE06-D3(BJ) against r²SCAN+rVV10": {"on_each_member's_sign": {"agree": 3, "disagree": 0}, "on_each_pair's_order": {"agree": 2, "disagree": 0, "too_close_to_tell": 1}, "mean_difference": -0.09, "mean_absolute_difference_as_percent_of_the_mean_size": 6.1, "mean_absolute_difference_in_changes_between_members_as_percent_of_their_mean_size": 7.4}, "rev-vdW-DF2 against r²SCAN+rVV10": {"on_each_member's_sign": {"agree": 3, "disagree": 0}, "on_each_pair's_order": {"agree": 3, "disagree": 0}, "mean_difference": 0.0767, "mean_absolute_difference_as_percent_of_the_mean_size": 5.2, "mean_absolute_difference_in_changes_between_members_as_percent_of_their_mean_size": 14.8}, "RPBE against r²SCAN+rVV10": {"on_each_member's_sign": {"agree": 0, "disagree": 2, "too_close_to_tell": 1}, "on_each_pair's_order": {"agree": 0, "disagree": 2, "too_close_to_tell": 1}, "mean_difference": 1.61, "mean_absolute_difference_as_percent_of_the_mean_size": 108.8, "mean_absolute_difference_in_changes_between_members_as_percent_of_their_mean_size": 211.1}, "ωB97M-V on a cluster against r²SCAN+rVV10": {"on_each_member's_sign": {"agree": 3, "disagree": 0}, "on_each_pair's_order": {"agree": 2, "disagree": 0, "too_close_to_tell": 1}, "mean_difference": 0.0133, "mean_absolute_difference_as_percent_of_the_mean_size": 0.9, "mean_absolute_difference_in_changes_between_members_as_percent_of_their_mean_size": 11.1}}}, {"quantity": "the reaction energy, in eV", "methods_and_checks": ["Plane-wave PAW DFT on slabs in VASP 6.6.1, with no zero-point terms. A learned potential proposed the structures, r²SCAN+rVV10 converged them, and any other method is a single point on those. This sort of step missed our check against measurements. Against 4 measured apparent activation energies, of silanes with silica's OH and of water with Al–CH₃, with zero-point terms added, r²SCAN+rVV10 was off by 0.27 eV on average (31% of their mean size), and too low in 2. On the same structures the error was 0.26 eV (30%) in HSE06-D3(BJ), 0.28 eV (33%) in rev-vdW-DF2, 0.48 eV (56%) in RPBE. Of 5 differences over 0.3 eV between those cases, r²SCAN+rVV10 had the right sign in 3, and was off by 0.45 eV (55%) on average. One reference was measured in supercritical CO₂, and one is our slope through two measured rates. No barrier of a metal precursor, or on a nitride, was checked. As a rough test of energies, one molecule's ligand exchanges in r²SCAN+rVV10 released this share of a whole cycle's measured heat, which includes the film's condensation: 72% for Al₂O₃. These checks, and any counts of repeated searches, are from calculations in our DFT code, another code. On our DFT code's structures for 81 cases, VASP's barriers and energies differed from that code's by a mean 0.016 eV in r²SCAN+rVV10 (1.4% of their mean size), by 0.009 eV or less in HSE06-D3(BJ) and RPBE (under 1%), and by 0.031 eV in rev-vdW-DF2 (3%). In the 38 quickest of 64 cases that were repeated whole, r²SCAN+rVV10's values differed by a median 0.013 eV (1%). But three of those searches ended with another path or site, and had values up to fourfold, or 1.5 eV, apart. RPBE has no dispersion term, so can put a state that dispersion binds, as it does a large adsorbed molecule, far too high. The methods' agreement is therefore also counted without it. A value “on a cluster” is a hybrid's on the slab, corrected to the named method on a cluster that is cut from it, and so isn't independent of that hybrid's."], "members": [{"member": "SiCl₄", "r²SCAN+rVV10": -1.06, "HSE06-D3(BJ)": -1.12, "rev-vdW-DF2": -0.98, "RPBE": -0.4}, {"member": "SiMeCl₃", "r²SCAN+rVV10": -1.06, "HSE06-D3(BJ)": -1.14, "rev-vdW-DF2": -0.98, "RPBE": -0.42}, {"member": "Si₂Cl₆", "note": "Its own record lists a doubt. In RPBE another of its products lies lower.", "r²SCAN+rVV10": -1.2, "HSE06-D3(BJ)": -1.29, "rev-vdW-DF2": -1.09, "RPBE": -0.14}], "agreement": {"margin": 0.03, "all methods but RPBE": {"on_each_member's_sign": {"agree": 3, "disagree": 0}, "on_each_pair's_order": {"agree": 2, "disagree": 0, "too_close_to_tell": 1}}, "all methods": {"on_each_member's_sign": {"agree": 3, "disagree": 0}, "on_each_pair's_order": {"agree": 0, "disagree": 2, "too_close_to_tell": 1}}, "HSE06-D3(BJ) against r²SCAN+rVV10": {"on_each_member's_sign": {"agree": 3, "disagree": 0}, "on_each_pair's_order": {"agree": 2, "disagree": 0, "too_close_to_tell": 1}, "mean_difference": -0.0767, "mean_absolute_difference_as_percent_of_the_mean_size": 6.9, "mean_absolute_difference_in_changes_between_members_as_percent_of_their_mean_size": 21.4}, "rev-vdW-DF2 against r²SCAN+rVV10": {"on_each_member's_sign": {"agree": 3, "disagree": 0}, "on_each_pair's_order": {"agree": 2, "disagree": 0, "too_close_to_tell": 1}, "mean_difference": 0.09, "mean_absolute_difference_as_percent_of_the_mean_size": 8.1, "mean_absolute_difference_in_changes_between_members_as_percent_of_their_mean_size": 21.4}, "RPBE against r²SCAN+rVV10": {"on_each_member's_sign": {"agree": 3, "disagree": 0}, "on_each_pair's_order": {"agree": 0, "disagree": 2, "too_close_to_tell": 1}, "mean_difference": 0.787, "mean_absolute_difference_as_percent_of_the_mean_size": 71.1, "mean_absolute_difference_in_changes_between_members_as_percent_of_their_mean_size": 300.0}}}]}